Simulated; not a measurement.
{"formula": "Y4Al2O9", "space_group": "P2_1/c", "property": "point defect", "of": {"defect": "Zr on Y's site", "site": ["Y", "4e", 0.0232, 0.0956, 0.3064]}, "method": {"name": "r²SCAN supercell at one k-point, searched from several starting structures in PBEsol, corrected for its size, and set against HSE06's band edges", "program": "VASP 6.6.1, with our DFT code for the band edges and the permittivity, and pydefect 0.10.1 for the correction", "known_error": "Twenty donors' levels were 0.15 eV from measured ones on average, but the seven deeper than 0.1 eV were 0.4 off and the worst 1.4; formation energies were 0.5 eV off for Schottky and Frenkel pairs, nearly all in halides, and a like calculation of neutral oxygen vacancies was 0.8 eV off."}, "notes": ["Where Zr has a partly filled d or f shell, its levels are less sure, since r²SCAN misplaces such a shell.", "The remaining notes are on the crystal's structure and ground state.", "The gap in r²SCAN is typically 20 to 30% too narrow, by our tests."], "caution": "Some of these results are doubtful; see the notes after them.", "structure": {"cell": {"a": 7.373, "b": 10.47, "c": 11.136, "beta": 108.53}, "sites": [["Y", "4e", 0.0232, 0.0956, 0.3064], ["Y", "4e", 0.1624, 0.621, 0.5845], ["Y", "4e", 0.3394, 0.1272, 0.9382], ["Y", "4e", 0.476, 0.6098, 0.2146], ["Al", "4e", 0.217, 0.1798, 0.6277], ["Al", "4e", 0.3459, 0.6777, 0.886], ["O", "4e", 0.0738, 0.2349, 0.4807], ["O", "4e", 0.0777, 0.506, 0.3932], ["O", "4e", 0.2115, 0.0171, 0.653], ["O", "4e", 0.2107, 0.7366, 0.2526], ["O", "4e", 0.2309, 0.2387, 0.2687], ["O", "4e", 0.304, 0.5185, 0.8389], ["O", "4e", 0.3628, 0.731, 0.0378], ["O", "4e", 0.4334, 0.2391, 0.6163], ["O", "4e", 0.436, 0.5074, 0.608]], "relaxed_in": "r²SCAN", "starting_structure": "a measured one from the Crystallography Open Database"}, "values": {"host_band_gap_eV": 6.04, "stable_charges": [1, 0], "further_charges_may_be_stable": true, "transition_levels": [{"charges": "+1/0", "above_valence_band_eV": null, "below_conduction_band_eV": null}], "formation_energy_with_fermi_level_at_valence_band_top_eV": {"+1": -4.01, "0": null, "-1": 6.87}, "formation_energy_with_fermi_level_in_mid_gap_eV": -1.0, "growth_for_these_energies": {"favours_the_defect": "most", "chemical_potentials_from_elements_at_0_K_eV": {"Zr": -0.78, "Y": -1.68}, "in_equilibrium_with": ["the phases into which the crystal would decompose, in its place", "solid Y₂O₃ from the Materials Project", "solid YAlO₃ from the Materials Project", "solid ZrAl₂ from the Materials Project", "solid Y₄Zr₃O₁₂ from the Materials Project"]}, "unpaired_electrons": {"+1": 0, "0": 1}}, "ground_state": {"method": "r²SCAN", "program": "our DFT code", "energy_above_hull_meV_per_atom": 20, "magnetic_order": "none"}, "notes_on_the_results": {"notes": ["Charges from +1 to −1 were calculated, in a supercell of 120 atoms whose images lie 11.2 Å apart. There, at one mean-value k-point, away from Γ, VASP relaxed 13 defect structures with PBEsol, and then, with r²SCAN, the best at each charge that the defect held. A relaxation stops, often at its first step in the second functional, once it is predicted to gain under 4 meV more in the first or 8 meV in the second, and that gain is counted. One that runs out of steps may have up to 50 meV left. The size correction (after Kumagai and Oba) uses a static permittivity of 11.9 to 15.7 by axis. Of three sites it is on the one that is lowest at a charge of +1, by 0.22 and 0.22 eV in PBEsol. Its other charges were started only there, and on another site its levels may differ. Of the four sites that Y has, only three were calculated.", "Aligned by the mean electrostatic potential, HSE06's valence-band top lies 0.78 eV below r²SCAN's, and its conduction-band bottom 0.23 eV above r²SCAN's, whose gap is 5.03 eV with the supercell's settings. Unless it is said below, a deep level stays put while those edges move, so its depth changes by that edge's shift.", "It isn't known whether the defect can turn negative.", "At a charge of +1, it has 6 O at 2.07 to 2.23 Å, where Y had 6 O at 2.21 to 2.36 Å. At a charge of 0 the defect has the localised electron. 82% of its orbital is on one Zr. The Zr's 6 bonds to O, of 2.07 to 2.23 Å, lengthen by between 0.04 and 0.11 Å.", "These energies put the crystal 20 meV per atom above its competing phases of other formulas, which is within the functional's error, so it is taken as level with them, which narrows the chemical potentials' range or fixes them.", "The following capture's numbers are only for information, and aren't settled, since the energy of one of its two charges isn't. At a charge of 0 the defect can capture a hole from the valence-band top, which frees 4.77 eV. The atoms then move, by 2.4 amu^½ Å in mass-weighted distance, and give 1.20 eV to phonons, so the emission peaks at 3.57 eV. Of that relaxation, 0.37 eV is the correction for the cell's size, mostly for the ions' polarisation beyond it. The motion and its forces are only those within the cell. By the forces that set off that motion, the phonons' mean energy is 66 meV, and so the Huang–Rhys factor is 18. That makes the band 0.66 eV wide at half its height in the cold, and 0.72 eV at 300 K. The two states' parabolas cross 2.7 eV up, which is the classical barrier to capture without light. Any error in HSE06's gap passes into these energies.", "At a charge of 0 the electron settles deeply on Zr, whose empty d levels r²SCAN may put far too low, so that charge's energy and levels aren't settled.", "These numbers aren't settled, and are only for information. With the Fermi level at the valence-band top, the formation energy came out at 0.76 eV at a charge of 0. A localised carrier's energy is from an orbital of the distorted cell without it, and moves with its band edge from r²SCAN to HSE06. Counted from the valence-band top, the runs put the level (+1/0) at 4.77 eV.", "O₂ is taken as no richer than at 1000 K and 1 bar, and all else is at 0 K. With the Fermi level less than 4.01 eV above the valence-band top its energy is below zero, so it would form until it had pushed the Fermi level back.", "Only the nearest neighbours are listed, so longer bonds may be left out. HSE06 often makes so wide a gap too narrow, by a few tenths of an eV or, in the widest, by over 2 eV, so levels may lie further from one edge or both than is given, and one just inside the true gap may be missed. The edges' error also passes into the formation energies of charged states, and of those with a shallow or localised carrier."]}, "run_times": {"this_property": ["Our DFT code, r²SCAN single point (60 atoms, 12 k-points): 19 s on 4 vCPUs (AMD EPYC 9R45).", "Our DFT code, HSE06 single point with band energies (60 atoms, 6 k-points, bands at 1 k-point): 3.1 min on 32 vCPUs (AMD EPYC).", "Our DFT code, r²SCAN single point with band energies (60 atoms, 24 k-points, bands at 4 k-points): 19 s on 16 vCPUs (AMD EPYC).", "Our DFT code, r²SCAN DFPT Γ-point phonons, permittivity and Born charges with their ground state (60 atoms, 12 k-points, further k-points of its own for the field's response): 4.7 min on 16 vCPUs (AMD EPYC).", "pydefect, finite-size charge corrections, 18 runs: 2 to 4 s each on 4 vCPUs, summing to 46 s.", "Its runs, timed or not, include those on the perfect crystal, and any on an element, but not those behind its hull of competing phases."]}}